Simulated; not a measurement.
{"formula": "TaCl4F", "space_group": "I-4", "property": "refractive index and optical absorption", "method": {"name": "r²SCAN+rVV10 by independent particles, moved to HSE06's gap, without excitons, local fields, phonons or spin–orbit coupling", "program": "dft", "known_error": "In our tests on three crystals of molecules or rare-gas atoms the refractive index was 6 to 9% too high, partly because their relaxed cells are denser than the measured ones."}, "notes": ["The onsets rest on HSE06's gap, which is too narrow in such crystals, and leave out excitons, which lower a real edge and so take back much of that error, or reverse it. In our two tests, that gap lay 0.3 and 0.4 eV above the measured edge of absorption.", "Coordinates of k are in the reciprocal axes of the conventional cell.", "The remaining notes are on the crystal's structure and ground state.", "In a crystal of molecules, the gap in r²SCAN+rVV10 was typically 35 to 45% narrower than by G₀W₀ in our tests."], "caution": "Some of these results are doubtful; see the notes after them.", "structure": {"cell": {"a": 12.496, "c": 7.98}, "sites": [["Ta", "8g", 0.0476, 0.227, 0.0314], ["Cl", "8g", 0.042, 0.1701, 0.3066], ["Cl", "8g", 0.0368, 0.2336, 0.743], ["Cl", "8g", 0.0604, 0.6299, 0.0709], ["Cl", "8g", 0.1921, 0.7085, 0.4519], ["F", "8g", 0.0825, 0.8751, 0.0085]], "relaxed_in": "r²SCAN+rVV10", "starting_structure": "a measured one from the Crystallography Open Database"}, "values": {"refractive_index_at_long_wavelengths": 1.88, "electronic_permittivity": 3.53, "refractive_index_at_589_nm": 1.94, "refractive_index_at_589_nm_by_polarisation": {"across c": 1.88, "along c": 2.07}, "birefringence_at_long_wavelengths": 0.158, "birefringence_at_589_nm": 0.186, "abbe_number": 18, "onset_of_direct_absorption_at_1_per_μm_eV": 4.37, "onset_above_band_gap_eV": 0.04, "onset_of_direct_absorption_at_10_per_μm_eV": 4.53, "direct_absorption_at_589_nm_per_μm": 0, "efficiency_of_an_ideal_solar_cell_0.5_μm_thick_by_direct_absorption_percent": 0.0}, "ground_state": {"method": "r²SCAN+rVV10", "program": "dft", "energy_above_hull_meV_per_atom": 0, "magnetic_order": "none"}, "notes_on_the_results": {"notes": ["Every transition is moved up by 0.89 eV, which makes the least direct gap 4.35 eV, as in HSE06. That is also its band gap, to within 0.02 eV.", "The transition across r²SCAN+rVV10's least direct gap, at a point near k = (0.08, 0, 0.41), is weak: its Kane energy 2|p|²/m is 0.11 eV, as a mean over polarisations. That is summed over the 3 transitions within about 0.03 eV of the lowest. The first transition at that point whose mean Kane energy is 1 eV or more lies 0.45 eV higher.", "Up to 11 eV, the mean ε₂, smoothed by 0.1 eV, has peaks of 8.7 at 4.9 eV, 1.9 at 8.3 eV and 4.0 at 9.5 eV.", "Spin–orbit coupling, which is left out, narrows the least direct gap by 0.10 eV, and may move the onsets by as much.", "The remaining notes are on the crystal's structure and ground state.", "The crystal's relaxation moved far from the starting structure."]}, "run_times": {"this_property": ["HSE06 single point with band energies (24 atoms, 3×3×3 k-mesh, bands at 8 k-points): 76 s on 16 vCPUs (AMD EPYC).", "r²SCAN+rVV10 single point with independent-particle optics (24 atoms, 32 k-points, 16-point k-mesh for the optics, 228 bands, k·p interpolation between the k-points): 2.2 min on 4 vCPUs (AMD EPYC).", "r²SCAN+rVV10 single point with independent-particle optics (24 atoms, 32 k-points, 1 k-point for the optics, 69 empty bands): 38 s on 16 vCPUs (AMD EPYC).", "Together these used 39 vCPU-minutes."]}}